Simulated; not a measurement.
{"formula": "CsKTiSeS2", "space_group": "C2/m", "property": "electric field gradients and quadrupole couplings", "method": {"name": "r²SCAN+rVV10", "program": "dft", "known_error": "In our tests on 74 crystals, 83 quadrupole couplings of various elements lay typically 10% from the measured ones, and within 25% four times in five, though small ones can be far off."}, "notes": ["The gradients are for atoms at rest. Vzz is the tensor's principal value of largest size. A coupling is the size of eQVzz/h, for the isotope's tabulated quadrupole moment Q (Stone, IAEA, INDC(NDS)-0833, 2021). A site's number counts its element's sites in the structure's order.", "The remaining notes are on the crystal's structure and ground state.", "The gap in r²SCAN+rVV10 is typically 20 to 30% too narrow, by our tests."], "caution": "Some of these results are doubtful; see the notes after them.", "values": {"sites": {"Cs": {"Vzz_1e21_V_per_m2": 3.72, "asymmetry": 0.01, "isotope": "133Cs", "quadrupole_coupling_size_MHz": 0.308, "highest_NQR_line_MHz": 0.066}, "K": {"Vzz_1e21_V_per_m2": -1.07, "asymmetry": 0.56, "isotope": "39K", "quadrupole_coupling_size_MHz": 1.56, "highest_NQR_line_MHz": 0.817}, "Ti": {"Vzz_1e21_V_per_m2": 4.73, "asymmetry": 0.42, "Vzz_axis": "along b", "isotope": "49Ti", "quadrupole_coupling_size_MHz": 28.2, "highest_NQR_line_MHz": 5.94}, "Se": {"Vzz_1e21_V_per_m2": 4.37, "asymmetry": 0.62}, "S1": {"Vzz_1e21_V_per_m2": 1.9, "asymmetry": 0.99, "isotope": "33S", "quadrupole_coupling_size_MHz": 3.19, "highest_NQR_line_MHz": 1.84}, "S2": {"Vzz_1e21_V_per_m2": 3.25, "asymmetry": 0.39, "isotope": "33S", "quadrupole_coupling_size_MHz": 5.46, "highest_NQR_line_MHz": 2.8}}}, "structure": {"cell": {"a": 13.861, "b": 7.053, "c": 9.983, "beta": 127.32}, "sites": [["Cs", "4i", 0.1902, 0, 0.8145], ["K", "4i", 0.4154, 0, 0.6501], ["Ti", "4i", 0.1211, 0, 0.1872], ["Se", "4i", 0.3157, 0, 0.2576], ["S", "4g", 0, 0.244, 0], ["S", "4i", 0.1259, 0, 0.4105]], "relaxed_in": "r²SCAN+rVV10", "starting_structure": "a calculated one from the Open Quantum Materials Database"}, "ground_state": {"method": "r²SCAN+rVV10", "program": "dft", "energy_above_hull_meV_per_atom": 41, "magnetic_order": "none"}, "notes_on_the_results": {"notes": ["Where the asymmetry is near 1, Vzz's sign and axis say little.", "The remaining notes are on the crystal's structure and ground state.", "The crystal's relaxation began in space group P-1 with 12 atoms in the primitive cell, and ended within 0.03 Å of the higher symmetry of space group C2/m."]}, "run_times": {"this_property": ["r²SCAN+rVV10 single point with electric field gradients (12 atoms, 120 k-points): 23 s on 16 vCPUs (Intel Xeon)."]}}